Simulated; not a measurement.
{"formula": "Ag2BiSbSe4", "space_group": "Imma", "property": "point defect", "of": {"defect": "Te on Sb's site"}, "method": {"name": "r²SCAN supercell at one k-point, searched from several starting structures in PBEsol, corrected for its size, and set against HSE06's band edges", "program": "VASP 6.6.1, with our DFT code for the band edges and the permittivity, and pydefect 0.10.1 for the correction"}, "notes": ["Charges from +1 to −1 were calculated, in a supercell of 64 atoms whose images lie 11.6 Å apart. There, at one mean-value k-point, away from Γ, VASP relaxed eleven defect structures with PBEsol, and then, with r²SCAN, the best at each charge that the defect held. A relaxation stops, often at its first step in the second functional, once it is predicted to gain under 4 meV more in the first or 8 meV in the second, and that gain is counted. One that runs out of steps may have up to 50 meV left. The size correction (after Kumagai and Oba) uses a static permittivity of 80 to over 200 by axis.", "The remaining notes are on the crystal's structure and ground state.", "r²SCAN puts Cu's and Ag's filled d levels too high, so such a compound's gap is typically 0.6 to 1.1 eV too narrow, and can close."], "caution": "Some of these results are doubtful; see the notes after them.", "values": {"host_band_gap_eV": 0.66, "stable_charges": [1, 0], "further_charges_may_be_stable": true, "transition_levels": [{"charges": "+1/0", "above_valence_band_eV": 0.41, "below_conduction_band_eV": 0.25}], "formation_energy_with_fermi_level_at_valence_band_top_eV": {"+1": 0.05, "0": 0.46, "-1": 1.18}, "formation_energy_with_fermi_level_in_mid_gap_eV": 0.38, "growth_for_these_energies": {"favours_the_defect": "most", "chemical_potentials_from_elements_at_0_K_eV": {"Te": 0.0, "Sb": -0.7}, "in_equilibrium_with": ["the phases into which the crystal would decompose, in its place", "solid AgSbSe₂ (structure by analogy)", "solid AgSe₂ (structure by analogy)", "solid Te₂Se from our own calculations", "solid Ag₂TeSe₃ (structure by analogy)"]}, "unpaired_electrons": {"+1": 0, "0": 1}, "capture_of_a_carrier": {"charge_before": 0, "captures": "hole", "zero_phonon_line_eV": 0.41, "relaxation_energy_eV": 0.15, "mean_phonon_energy_meV": 12, "huang_rhys_factor": 12.9, "classical_barrier_to_nonradiative_capture_eV": 0.11, "emission_peak_if_radiative_eV": 0.26, "emission_width_at_300_K_eV": 0.21}}, "structure": {"cell": {"a": 8.181, "b": 8.224, "c": 11.604}, "sites": [["Ag", "4a", 0, 0, 0], ["Ag", "4c", 0.25, 0.25, 0.25], ["Bi", "4b", 0, 0, 0.5], ["Sb", "4d", 0.25, 0.25, 0.75], ["Se", "8h", 0, 0.0015, 0.246], ["Se", "8i", 0.2419, 0.25, 0.0007]], "relaxed_in": "r²SCAN", "starting_structure": "a calculated one from the Alexandria database"}, "ground_state": {"method": "r²SCAN", "program": "our DFT code", "energy_above_hull_meV_per_atom": 18, "magnetic_order": "none"}, "notes_on_the_results": {"notes": ["Aligned by the mean electrostatic potential, HSE06's valence-band top lies 0.22 eV below r²SCAN's, and its conduction-band bottom 0.07 eV above r²SCAN's, whose gap is 0.37 eV with the supercell's settings. These values leave out spin–orbit coupling, which narrows the ground state's gap by 0.08 eV. Unless it is said below, a deep level stays put while those edges move, so its depth changes by that edge's shift.", "No negative state was found to be stable in the gap (though the crossing (0/−1) lies only 0.06 eV inside the conduction band).", "At a charge of +1, it has 6 Se at 2.84 to 3.00 Å, where Sb had 6 Se at 2.91 Å. At a charge of 0, with one unpaired electron and 38% of the atoms' spin on one Te, it has 6 Se at 2.83 to 3.20 Å, where Sb had 6 Se at 2.91 Å.", "These energies put the crystal 18 meV per atom above its competing phases of other formulas, which is within the functional's error, so it is taken as level with them, which narrows the chemical potentials' range or fixes them.", "At a charge of 0 the defect can capture a hole from the valence-band top, which frees 0.41 eV. The atoms then move, by 3.1 amu^½ Å in mass-weighted distance, and give 0.15 eV to phonons, so the emission peaks at 0.26 eV. Of that relaxation, 0.05 eV is the correction for the cell's size, mostly for the ions' polarisation beyond it. The motion and its forces are only those within the cell. By the forces that set off that motion, the phonons' mean energy is 12 meV, and so the Huang–Rhys factor is 13. That makes the band 0.10 eV wide at half its height in the cold, and 0.21 eV at 300 K. The two states' parabolas cross 0.11 eV up, which is the classical barrier to capture without light. Any error in HSE06's gap passes into these energies. Stiff modes rule the phonons' mean energy, so the Huang–Rhys factor is a lower bound. In our tests in GaN, this method's emission peaks were 0.15 to 0.9 eV too low.", "At a charge of −1 the extra electrons spread widely from each of the search's usual starting structures that settled in PBEsol, whose conduction band lies too low. So four distorted starting structures were relaxed again at a k-point where that band lies 0.56 eV higher. The lowest structure that kept those electrons localised wasn't the best at that charge back at the usual k-point. A DX centre isn't ruled out.", "At a charge of −1, where it isn't stable, the last carriers may be the band's own, which only so small a cell holds near the defect. Only the nearest neighbours are listed, so longer bonds may be left out."], "on_the_method": {"known_error": "Twenty donors' levels were 0.15 eV from measured ones on average, but the seven deeper than 0.1 eV were 0.4 off and the worst 1.4; formation energies were 0.5 eV off for Schottky and Frenkel pairs, nearly all in halides, and a like calculation of neutral oxygen vacancies was 0.8 eV off."}}, "run_times": {"this_property": ["Our DFT code, HSE06 single point with band energies (16 atoms, 48 k-points, bands at 9 k-points): 6.2 min on 16 vCPUs (Intel Xeon).", "Our DFT code, HSE06 single point (16 atoms, 48 k-points): 3.6 min on 16 vCPUs (Intel Xeon).", "Our DFT code, r²SCAN single point with band energies (16 atoms, 48 k-points, bands at 4 k-points): 32 s on 4 vCPUs (Intel Xeon).", "Our DFT code, r²SCAN DFPT Γ-point phonons, permittivity and Born charges with their ground state (16 atoms, 72 k-points, 7×7×7 k-mesh for the density and further k-points of its own for the field's response): 9.0 min on 16 vCPUs (Intel Xeon).", "Our DFT code, r²SCAN DFPT Γ-point phonons with their ground state (16 atoms, 6×6×6 k-mesh): 6.0 min on 16 vCPUs (Intel Xeon).", "pydefect, finite-size charge corrections, 19 runs: 2 to 4 s each on 4 vCPUs, summing to 50 s.", "Its runs, timed or not, include those on the perfect crystal, and any on an element, but not those behind its hull of competing phases."]}}